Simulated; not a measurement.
{"formula": "KUO3", "space_group": "Pm-3m", "property": "pair of antisites", "of": {"defect": "K and U on each other's sites", "charge": 0}, "method": {"name": "r²SCAN+U (U = 1 eV on uranium) supercell, relaxed in a fixed cell", "program": "dft", "known_error": "It wasn't checked against measurement; in our tests larger cells changed it by up to 0.52 eV, and may change it by more where the two atoms aren't neighbours or leave their sites."}, "notes": ["Two nearby atoms of unlike elements, from among K and U, were exchanged in an antiferromagnetic supercell of 60 atoms that repeats every 10.6 Å, and all atoms were relaxed in the fixed cell.", "Only the neutral defect was calculated, though in a crystal with a gap a charged one may cost less.", "The values leave out spin–orbit coupling.", "The remaining notes are on the crystal's structure and ground state.", "The ground state's moments on uranium are the spins alone, without the orbital moments that spin–orbit coupling brings. The real moments on uranium, and their order, may be quite different, or they may vanish.", "In our tests on UO₂, CeO₂ and CeF₃, the gap in r²SCAN+U was about 1 to 3 eV too narrow (against the measured gaps in Chen and Kaltsoyannis, J. Phys. Chem. C 126, 11426, 2022; Lukens et al., Chemical Science, 2023; and Itoh et al., Journal of Luminescence, 2009).", "With spin–orbit coupling a gap in r²SCAN+U is usually too narrow, so it needn't be nearer the real one than the gap without.", "r²SCAN+U can choose the wrong magnetic order, or give one to a crystal that really has none."], "caution": "Some of these results are doubtful; see the notes after them.", "structure": {"cell": {"a": 4.308}, "sites": [["K", "1a", 0, 0, 0], ["U", "1b", 0.5, 0.5, 0.5], ["O", "3c", 0, 0.5, 0.5]], "relaxed_in": "r²SCAN+U (U = 1 eV on uranium)", "starting_structure": "a calculated one from the Materials Project"}, "values": {"energy_to_exchange_two_nearby_atoms_eV": 4.02}, "ground_state": {"method": "r²SCAN+U", "program": "dft", "energy_above_hull_meV_per_atom": 0, "magnetic_order": "antiferromagnetic"}, "notes_on_the_results": {"notes": ["The pair is K–U (3.73 Å), whose exchange takes 4.02 eV.", "The mean distance to the atoms that were nearest to each site goes from 3.05 to 2.93 Å with U on K's site (12 O, which end at 2.09 to 3.79 Å) and from 2.15 to 2.50 Å with K on U's site (6 O, which end at 2.40 to 2.60 Å). Those atoms are each site's nearest before the swap, and needn't be so afterwards. The distances that shorten by 0.4 Å or more, to under 3.6 Å, are 3 O–U from 3.05 to 2.10 Å, 1 K–K from 3.73 to 3.33 Å, 1 K–U from 3.73 to 3.29 Å, 3 O–U from 3.05 to 2.33 Å, 1 K–O from 3.05 to 2.64 Å, 3 O–O from 3.05 to 2.60 Å and 3 more, which may include new bonds. In all, 1 U and 6 O move by 0.7 to 0.9 Å.", "The exchanged atoms' moments: U +0.9 μB, against +0.9 on its own site. Each is counted in a sphere whose size follows the atom's shortest bond, so part of a change can come from that. The crystal's gap in r²SCAN+U is 2.45 eV, and the swap leaves 11.0 empty states in it, about 1.9 eV above the valence band (from 1.6 to 2.1 eV in this cell). Further empty levels lie down to about 0.1 eV under the conduction band, and its filled levels lie up to about 0.2 eV above the valence band.", "With a U, electrons can settle in several states. Those beside the swap weren't fully searched, and no start moved an electron between atoms, so a lower state may have been missed.", "A learned potential (PET-OMat) gave DFT its first guess. It also pushed the atoms around this pair to look for other minima, and the lowest that it reached in that way led DFT to the form that counts. Also relaxed: the same pair from its first guess, 0.20 eV higher."]}, "run_times": {"this_property": ["The learned potential PET-OMat, relaxations of a supercell with an antisite pair (60 atoms, 1 defect position): 1.7 min on 16 vCPUs (AMD EPYC).", "r²SCAN+U relaxation in a fixed cell, 4 runs (60 atoms, 6 k-points, spin-polarised): from 9.4 min (3 steps) to 49 min (23 steps) on 16 vCPUs, summing to 81 min.", "r²SCAN+U single point, 5 runs (60 atoms, spin-polarised): from 2.8 min (6 k-points) to 8.1 min (3×3×3 k-mesh) on 16 vCPUs, summing to 30 min.", "r²SCAN+U single point, 2 runs (10 atoms, spin-polarised): 15 s (36 k-points) and 33 s (162 k-points) on 4 vCPUs (AMD EPYC).", "Together these used 30 vCPU-hours.", "Its runs, timed or not, include those on the perfect crystal."]}}